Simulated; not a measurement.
{"formula": "Sr4Hf3O10", "space_group": "I4/mmm", "property": "electric field gradients and quadrupole couplings", "method": {"name": "r²SCAN", "program": "dft", "known_error": "In our tests on 74 crystals, 83 quadrupole couplings of various elements lay typically 10% from the measured ones, and within 25% four times in five, though small ones can be far off."}, "notes": ["The gradients are for atoms at rest. Vzz is the tensor's principal value of largest size. A coupling is the size of eQVzz/h, for the isotope's tabulated quadrupole moment Q (Stone, IAEA, INDC(NDS)-0833, 2021). A site's number counts its element's sites in the structure's order.", "Spin–orbit coupling is left out, which can move the gradients at and beside Hf. In our tests it moved some heavy elements' by next to nothing, and Bi's in Bi₂Se₃ by over half.", "The remaining notes are on the crystal's structure and ground state.", "The gap in r²SCAN is typically 20 to 30% too narrow, by our tests."], "caution": "The crystal's structure or ground state is in some doubt; see the notes after the results.", "values": {"sites": {"Sr1": {"Vzz_1e21_V_per_m2": -7.94, "asymmetry": 0.0, "isotope": "87Sr", "quadrupole_coupling_size_MHz": 58.6, "highest_NQR_line_MHz": 9.76}, "Sr2": {"Vzz_1e21_V_per_m2": 0.64, "asymmetry": 0.0, "isotope": "87Sr", "quadrupole_coupling_size_MHz": 4.71, "highest_NQR_line_MHz": 0.784}, "Hf1": {"Vzz_1e21_V_per_m2": -0.103, "asymmetry": 0.0, "isotope": "177Hf", "quadrupole_coupling_size_MHz": 8.39, "highest_NQR_line_MHz": 1.8}, "Hf2": {"Vzz_1e21_V_per_m2": -0.44, "asymmetry": 0.0, "isotope": "177Hf", "quadrupole_coupling_size_MHz": 36.1, "highest_NQR_line_MHz": 7.73}, "O1": {"Vzz_1e21_V_per_m2": -1.56, "asymmetry": 0.21, "Vzz_axis": "at right angles to c (towards a neighbouring Hf)", "isotope": "17O", "quadrupole_coupling_size_MHz": 0.966, "highest_NQR_line_MHz": 0.287}, "O2": {"Vzz_1e21_V_per_m2": -1.38, "asymmetry": 0.0, "Vzz_axis": "along c (towards a neighbouring Hf)", "isotope": "17O", "quadrupole_coupling_size_MHz": 0.857, "highest_NQR_line_MHz": 0.257}, "O3": {"Vzz_1e21_V_per_m2": -3.05, "asymmetry": 0.0, "Vzz_axis": "along c (towards a neighbouring Hf)", "isotope": "17O", "quadrupole_coupling_size_MHz": 1.89, "highest_NQR_line_MHz": 0.566}, "O4": {"Vzz_1e21_V_per_m2": -1.33, "asymmetry": 0.56, "Vzz_axis": "at right angles to c (towards a neighbouring Hf)", "isotope": "17O", "quadrupole_coupling_size_MHz": 0.823, "highest_NQR_line_MHz": 0.234}}}, "structure": {"cell": {"a": 4.112, "c": 29.123}, "sites": [["Sr", "4e", 0, 0, 0.2957], ["Sr", "4e", 0, 0, 0.4303], ["Hf", "2a", 0, 0, 0], ["Hf", "4e", 0, 0, 0.1424], ["O", "4c", 0, 0.5, 0], ["O", "4e", 0, 0, 0.0708], ["O", "4e", 0, 0, 0.2132], ["O", "8g", 0, 0.5, 0.1409]], "relaxed_in": "r²SCAN", "starting_structure": "a calculated one from the Materials Cloud three-dimensional crystals database, as copied in the data set Massive Atomic Diversity"}, "ground_state": {"method": "r²SCAN", "program": "dft", "energy_above_hull_meV_per_atom": 30, "magnetic_order": "none"}, "notes_on_the_results": {"notes": ["By Löwdin's projections, O1's p orbital along the axis of Vzz holds 1.67 electrons, and the two across it 1.67 each on average; O2's p orbital along the axis of Vzz holds 1.67 electrons, and the two across it 1.67 each on average; O3's p orbital along the axis of Vzz holds 1.69 electrons, and the two across it 1.66 each on average. These counts move charge from anions to cations, so they compare only between sites with like neighbours, and to about 0.03 electron. So small an imbalance says little about the gradient.", "The remaining notes are on the crystal's structure and ground state.", "Another structure of this formula, one from the Materials Project in space group Cmce, lies 20 meV per atom below the crystal."]}, "run_times": {"this_property": ["r²SCAN single point with electric field gradients (17 atoms, 243 k-points): 11 s on 4 vCPUs (AMD EPYC).", "r²SCAN single point (17 atoms, 243 k-points): 15 s on 4 vCPUs (AMD EPYC).", "Together these used 1.7 vCPU-minutes."]}}